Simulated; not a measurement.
{"formula": "La2NiP", "space_group": "Cmcm", "property": "orbital make-up of the electronic states", "method": {"name": "r²SCAN+rVV10, with Löwdin's projections of the states", "program": "our DFT code", "known_error": "In our tests on 61 crystals, our DFT code and VASP agreed within 0.05 eV on a centre and 1 point on a share nine times in ten, but another choice of orbitals often changes a share by 10 to 60% of itself, and typically moves a centre by 0.1 eV, or by 0.3 for an early metal's d and 0.7 for a metal's p."}, "notes": ["Our DFT code projects the states on free atoms' orbitals, made orthogonal by Löwdin's method, and our own script averages over energy, so counts and shares are approximate.", "A shell's centre is the mean energy of the middle 80% of its filled states, over all its element's atoms, and its marks are the means around their 10% and 90% points. Its count includes its share of the bonds, so a formally empty shell has one too.", "Energies are from the Fermi level, and states are counted down to −12 eV, or −17 for La 5d and P 3p. A shell may have gaps between its marks, so its centre is a mean and needn't be a level. Weight in a distant band can pull a mark far out, and the centre too.", "Densities of states are of both spins, and are converged to about 5%, except beside narrow peaks and in dips. Those at the Fermi level are averaged over about 0.1 eV, so beside a steep edge they take in its tail.", "The rest of the states lies in shells that aren't named, such as most elements' outer s, or in no orbital, as between the atoms. Most metals' empty p shells aren't projected on, so their neighbours' counts and shares take in part of that weight.", "The d shell of La is wide enough to take in part of the neighbours' states, so its weight in the filled states and at the Fermi level can be too high.", "The f shell of La is empty in the free atom, so its count is mixed in from other states, and its weight in the filled states and at the Fermi level depends much on the projection."], "values": {"filled_shells": {"La 5d": {"electrons_per_atom": 2.1, "centre_eV": -2.19, "lower_mark_eV": null, "upper_mark_eV": -0.4}, "La 4f": {"electrons_per_atom": 0.2, "centre_eV": -1.88, "lower_mark_eV": -4.0, "upper_mark_eV": -0.5}, "Ni 3d": {"electrons_per_atom": 8.9, "centre_eV": -1.75, "lower_mark_eV": -2.6, "upper_mark_eV": -0.8}, "P 3p": {"electrons_per_atom": 3.8, "centre_eV": -2.42, "lower_mark_eV": -3.4, "upper_mark_eV": -1.6}}, "states_at_the_fermi_level_per_eV_per_atom": 0.56, "mean_states_per_eV_per_atom_in_ranges_from_the_fermi_level": {"−1.5 to 0 eV": 0.86, "−0.3 to 0 eV": 0.57, "0 to 0.3 eV": 0.58, "0 to 1.5 eV": 0.89}, "shares_at_the_fermi_level_percent": {"La 5d": 57, "Ni 3d": 21, "La 4f": 5, "P 3p": 2, "the rest": 16}, "states_at_the_fermi_level_per_eV_per_atom_of_its_element": {"La 5d": 0.63, "La 4f": 0.051, "Ni 3d": 0.47, "P 3p": 0.049}}, "structure": {"cell": {"a": 4.138, "b": 23.875, "c": 4.217}, "sites": [["La", "4c", 0, 0.0645, 0.25], ["La", "4c", 0, 0.3111, 0.25], ["Ni", "4c", 0, 0.4761, 0.25], ["P", "4c", 0, 0.1868, 0.25]], "relaxed_in": "r²SCAN+rVV10", "starting_structure": "a calculated one from the Alexandria database"}, "ground_state": {"method": "r²SCAN+rVV10", "program": "our DFT code", "energy_above_hull_meV_per_atom": 45, "magnetic_order": "none"}, "notes_on_the_results": {"notes": ["Part of La 5d lies far down, among the s bands, which pull its lower mark down to −5.9 eV, so that isn't given as a value.", "Within 1.5 eV of the Fermi level the density of states, per eV and atom and averaged over about 0.1 eV, is highest (1.44) at +1.45 eV. Within 1.5 eV of the Fermi level it is lowest (0.41) at −0.35 eV."]}, "run_times": {"this_property": ["Our DFT code, r²SCAN+rVV10 single point with density of states (8 atoms, 9×9×9 k-mesh, 16×16×16 k-mesh for the density of states): 53 s on 16 vCPUs (AMD EPYC)."]}}